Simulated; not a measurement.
{"formula": "BaZrNb2O8", "space_group": "P-3m1", "property": "band gap", "method": {"name": "HSE06, without phonons or spin–orbit coupling, but for the values that name the coupling", "program": "dft"}, "structure": {"cell": {"a": 5.902, "c": 7.245}, "sites": [["Ba", "1a", 0, 0, 0], ["Zr", "1b", 0, 0, 0.5], ["Nb", "2d", "1/3", "2/3", 0.2437], ["O", "2d", "1/3", "2/3", -0.0013], ["O", "6i", 0.1583, 0.8417, 0.319]], "relaxed_in": "r²SCAN", "starting_structure": "a calculated one from the Alexandria database"}, "values": {"band_gap_eV": 5.62, "gap_type": "indirect", "valence_top_at": "M", "conduction_bottom_at": "Γ", "least_direct_gap_eV": 5.7, "least_direct_gap_at": "Γ", "band_gap_with_spin_orbit_eV": 5.59}, "ground_state": {"method": "r²SCAN", "program": "dft", "energy_above_hull_meV_per_atom": 127, "band_gap_eV": 4.58, "magnetic_order": "none"}, "notes_on_the_results": {"notes": ["The gap with spin–orbit coupling is HSE06's, less the 0.03 eV that the coupling takes from the gap in r²SCAN on this structure."], "on_the_method": {"known_error": "In our tests on 35 oxides of early transition metals to which it gave over 4 eV, HSE06's gap was always wider than the measured one, mostly an edge of absorption, by 1.0 eV on average."}}, "run_times": {"this_property": ["HSE06 single point with band energies (12 atoms, 36 k-points, bands at 3 k-points): 17 s on 16 vCPUs (AMD EPYC).", "r²SCAN+SOC single point with band energies (12 atoms, 4×4×4 k-mesh, with a search for the band edges over many further k-points): 10 s on 16 vCPUs (AMD EPYC).", "Together these used 7.2 vCPU-minutes.", "Of these, the runs added for a study of the band edges with spin–orbit coupling (methods run: r²SCAN+SOC) used 2.7 vCPU-minutes.", "A calculation may also rest on runs that weren't added for it."]}}